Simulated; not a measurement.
{"formula": "C10H14CoN8O2", "space_group": "P-1", "property": "orbital make-up of the electronic states", "method": {"name": "r²SCAN+rVV10, with Löwdin's projections of the states", "program": "our DFT code", "known_error": "In our tests on 61 crystals, our DFT code and VASP agreed within 0.05 eV on a centre and 1 point on a share nine times in ten, but another choice of orbitals often changes a share by 10 to 60% of itself, and typically moves a centre by 0.1 eV, or by 0.3 for an early metal's d and 0.7 for a metal's p."}, "notes": ["Our DFT code projects the states on free atoms' orbitals, made orthogonal by Löwdin's method, and our own script averages over energy, so counts and shares are approximate.", "A shell's centre is the mean energy of the middle 80% of its filled states, over all its element's atoms, and its marks are the means around their 10% and 90% points. Its count includes its share of the bonds, so a formally empty shell has one too.", "What a shell has below the lowest energy that is counted, as in the 2s bands of N, O and F, is left out, so its count can be short.", "Energies are from the valence-band top, and states are counted down to −12 eV. A shell may have gaps between its marks, so its centre is a mean and needn't be a level. Weight in a distant band can pull a mark far out, and the centre too.", "The shares of the highest filled and the lowest empty state are means over any states that are degenerate with them. Those within 0.3 eV can differ, since a flatter band nearby can outweigh that state.", "The rest of the states lies in shells that aren't named, such as most elements' outer s, or in no orbital, as between the atoms. Most metals' empty p shells aren't projected on, so their neighbours' counts and shares take in part of that weight.", "The remaining notes are on the crystal's structure and ground state.", "Without a U, the gap in r²SCAN+rVV10 of a compound with moments on an open d shell can be several times too narrow.", "r²SCAN+rVV10 can choose the wrong magnetic order, or give one to a crystal that really has none."], "values": {"filled_shells": {"Co 3d": {"electrons_per_atom": 7.2, "centre_eV": -1.93, "lower_mark_eV": -5.5, "upper_mark_eV": -0.1}, "C 2p": {"electrons_per_atom": 2.4, "centre_eV": -5.94, "lower_mark_eV": -8.7, "upper_mark_eV": -3.7}, "O 2p": {"electrons_per_atom": 4.7, "centre_eV": -4.59, "lower_mark_eV": -8.2, "upper_mark_eV": -1.6}, "N 2p": {"electrons_per_atom": 3.3, "centre_eV": -4.51, "lower_mark_eV": -7.5, "upper_mark_eV": -1.5}, "H 1s": {"electrons_per_atom": 0.7, "centre_eV": -6.18, "lower_mark_eV": -9.6, "upper_mark_eV": -3.3}}, "shares_within_0.3_eV_of_the_valence_band_top_percent": {"Co 3d": 84, "N 2p": 8, "C 2p": 5, "O 2p": 2, "the rest": 1}, "shares_within_0.3_eV_of_the_conduction_band_bottom_percent": {"Co 3d": 88, "C 2p": 6, "N 2p": 4, "O 2p": 1, "the rest": 1}, "shares_of_the_highest_filled_state_percent": {"Co 3d": 80, "N 2p": 12, "C 2p": 4, "O 2p": 3, "the rest": 1}, "shares_of_the_lowest_empty_state_percent": {"Co 3d": 88, "C 2p": 6, "N 2p": 4, "O 2p": 1, "the rest": 1}}, "structure": {"cell": {"a": 6.21, "b": 7.332, "c": 8.101, "alpha": 101.73, "beta": 105.94, "gamma": 100.51}, "sites": [["Co", "1a", 0, 0, 0], ["C", "2i", 0.1539, 0.8078, 0.5353], ["C", "2i", 0.2146, 0.6447, 0.9046], ["C", "2i", 0.2352, 0.3341, 0.8788], ["C", "2i", 0.4434, 0.1223, 0.288], ["C", "2i", 0.4333, 0.6867, 0.4036], ["O", "2i", 0.2357, 0.1231, 0.2607], ["N", "2i", 0.1723, 0.7903, 0.956], ["N", "2i", 0.2091, 0.1818, 0.9052], ["N", "2i", 0.273, 0.4942, 0.8361], ["N", "2i", 0.39, 0.7943, 0.5573], ["H", "2i", 0.0395, 0.6643, 0.5037], ["H", "2i", 0.096, 0.8719, 0.4259], ["H", "2i", 0.1454, 0.896, 0.6574], ["H", "2i", 0.3831, 0.3061, 0.5636], ["H", "2i", 0.335, 0.5361, 0.3651], ["H", "2i", 0.378, 0.7472, 0.291], ["H", "2i", 0.5019, 0.0489, 0.1829]], "relaxed_in": "r²SCAN+rVV10", "starting_structure": "a measured one from the Crystallography Open Database"}, "ground_state": {"method": "r²SCAN+rVV10", "program": "our DFT code", "energy_above_hull_meV_per_atom": 226, "magnetic_order": "antiferromagnetic"}, "notes_on_the_results": {"notes": ["The remaining notes are on the crystal's structure and ground state.", "Its volume ends 8% smaller and its cell's c ends 6% shorter than in the measured structure from which it began. The calculation leaves out thermal and zero-point expansion."]}, "run_times": {"this_property": ["Our DFT code, r²SCAN+rVV10 single point with density of states (70 atoms, 48 k-points, 336-point k-mesh for the density of states, spin-polarised): 7.7 min on 16 vCPUs (AMD EPYC)."]}}